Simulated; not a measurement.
{"reaction": "NbO(OEt)3 → NbO(OEt)2 + OEt", "what": "Loss of OEt from triethoxooxoniobium as a radical, in the gas", "ligands": {"OEt": "ethoxo"}, "about": "Each species is calculated as one uncharged molecule in vacuum, in its lowest form found, whatever its form in a real solid, liquid or vapour. Molecules are chosen to fill series, and some have never been made.", "series": ["Loss of OEt from MO(OEt)3 as a radical, in the gas", "Loss of X from Nb(O)X3 as a radical, in the gas"], "method": {"program": "The DFT code, in Gaussian basis sets, with all electrons and scalar relativity (X2C).", "structures": "Shapes, conformers and spins were searched with the learned potential OrbMol-v2. The lowest few of each spin were then relaxed in PBE0-D3(BJ), which also gave the harmonic vibrations. That used x2c-TZVPPall on C and H, and the energies' basis on other atoms.", "energies": "Single points on those structures, each with a search for lower electronic states, in x2c-TZVPPall (quadruple zeta from K on) with added diffuse functions, and with no counterpoise correction. Open shells are unrestricted, and so is a singlet where that lowers it. Each species has the spin that is lowest in ωB97M-V, which is the main method. ωB97M(2) is a double hybrid. Its second-order term can fail badly for a partly filled d shell, above all in the first row.", "CCSD(T)": "On restricted Hartree–Fock orbitals, in x2c-TZVPPall, plus MP2's change on going to x2c-QZVPPall with added diffuse functions. Hf to Hg instead have cc-pwCVTZ-PP and cc-pwCVQZ-PP, with core potentials. The valence is correlated, with any shells just under it, and the rest is frozen. It isn't extrapolated to a complete basis.", "thermal_terms": "An ideal gas at 1 bar, of rigid rotors with PBE0-D3(BJ)'s unscaled harmonic vibrations. The entropy of modes under about 100 cm⁻¹ is damped by Grimme's formula. Only one conformer counts, so entropies and free energies of floppy molecules are rough. All the methods share these terms, and the spin–orbit shift.", "charges_and_bond_orders": "Intrinsic charges and spin populations come from the DFT code's own form of intrinsic atomic orbitals, and bond orders are Wiberg–Mayer indices in similar orbitals.", "spin_orbit_coupling": "Its shift is that of self-consistent two-component PBE0, in a triple-zeta basis with spin–orbit core potentials on heavy atoms. A light degenerate radical has its first-order lowering instead, and a free F, Cl or Br atom has its hydride's shift plus that lowering (an atom's from the DFT code's built-in PBE atom)."}, "check_against_measurements": "This reaction counts as unchecked, as the check had too few cases like it. On 30 measured transition metals' bond enthalpies (nearly all to F, Cl or methyl, and none of them to Zr or Hf), ωB97M-V is off by a mean of 18 kJ/mol (4.8%), and passes the marks that were set beforehand.", "check_of_the_search": "Of 139 random reactions that were searched again, with 2.5 times the effort and other random starts, 0 of 263 species and 2 of 32 saddles came out over 4 kJ/mol lower. The largest fall in a barrier was 41 kJ/mol (13%). The reaction enthalpies moved by a mean of 0.1 kJ/mol (0.04%). That leaves out 1 whose repeat hadn't ended.", "products_less_reactants": {"enthalpy_at_298_K_kJ_per_mol": {"ωB97M-V": 439.6, "PBE0-D3(BJ)": 430.3, "r²SCAN-D4": 432.2, "ωB97M(2)": 448.6, "CCSD(T)": 452.7}, "agreement": "The 5 values agree on its sign. They span 22 kJ/mol, or 5% of ωB97M-V's.", "its_parts_kJ_per_mol": {"ωB97M-V electronic energy": 454.7, "spin–orbit shift": -0.1, "PBE0-D3(BJ) zero-point energy": -17.1, "heating to 298 K": 2.0}, "PBE0-D3(BJ)_entropy_at_298_K_J_per_mol_K": 187, "ωB97M-V_Gibbs_energy_at_1_bar_kJ_per_mol": {"298 K": 384, "500 K": 344, "700 K": 304}, "D3(BJ)_dispersion's_part_of_PBE0's_value_kJ_per_mol": 13.8}, "the_broken_bond_in_PBE0-D3(BJ)": {"ligand": "OEt", "distances_Å": {"Nb–O": 1.891}, "bond_order": 0.92, "relaxed_force_constant_N_per_m": 373, "ligand's_intrinsic_charge_e": -0.36, "ligand's_Bader_charge_e": -0.58, "electronic_energy_to_part_the_unrelaxed_fragments_kJ_per_mol": 469, "their_relaxation_afterwards_kJ_per_mol": {"the rest": -18, "the ligand": -6}}, "ceilings_on_the_rate": {"method": "A rough ceiling, as no path was searched: the equilibrium constant, times the rate at which the two products would rejoin if every collision of hard spheres 5 Å across did so, and at most kT/h. A barrier to rejoining, a change of spin or the need to line up makes the real rate lower, perhaps by powers of ten. It's the forward rate alone, in the high-pressure limit, so a small molecule at a reactor's pressure can be far slower, and a surface far faster. The rates aren't checked against measurements, and an error of 10 kJ/mol changes one 8-fold at 300 °C. The methods share their entropies, whose error can be tenfold too, and isn't in the spread.", "200 °C": {"log10_of_the_rate_per_s": {"ωB97M-V": -28.7, "PBE0-D3(BJ)": -27.7, "r²SCAN-D4": -27.9, "ωB97M(2)": -29.7, "CCSD(T)": -30.2}, "spread_across_methods_in_powers_of_ten": 2.5, "in_ωB97M-V": {"set_by": "the products' parting", "ΔH_kJ_per_mol": 439, "log10_of_the_prefactor_of_exp(−ΔH/RT)_per_s": 19.7}}, "300 °C": {"log10_of_the_rate_per_s": {"ωB97M-V": -20.2, "PBE0-D3(BJ)": -19.4, "r²SCAN-D4": -19.6, "ωB97M(2)": -21.1, "CCSD(T)": -21.4}, "spread_across_methods_in_powers_of_ten": 2.0, "in_ωB97M-V": {"set_by": "the products' parting", "ΔH_kJ_per_mol": 438, "log10_of_the_prefactor_of_exp(−ΔH/RT)_per_s": 19.7}}, "400 °C": {"log10_of_the_rate_per_s": {"ωB97M-V": -14.3, "PBE0-D3(BJ)": -13.6, "r²SCAN-D4": -13.7, "ωB97M(2)": -15.0, "CCSD(T)": -15.3}, "spread_across_methods_in_powers_of_ten": 1.7, "in_ωB97M-V": {"set_by": "the products' parting", "ΔH_kJ_per_mol": 437, "log10_of_the_prefactor_of_exp(−ΔH/RT)_per_s": 19.6}}}, "species": [{"species": "NbO(OEt)3", "name": "triethoxooxoniobium", "formula": "C6H15NbO4", "spin": "singlet", "starts_relaxed": {"by the learned potential": 48, "by DFT, until clearly higher": 3}, "in_PBE0-D3(BJ)": {"bonds_to_the_centre": [{"ligand": "O", "count": 1, "distances_Å": {"Nb–O": 1.703}, "bond_order": 1.92, "relaxed_force_constant_N_per_m": 783, "ligand's_intrinsic_charge_e": -0.63}, {"ligand": "OEt", "count": 3, "distances_Å": {"Nb–O": 1.89}, "bond_order": 0.92, "relaxed_force_constant_N_per_m": 374, "ligand's_intrinsic_charge_e": -0.36}], "angles_degrees": {"O–Nb–O": [108, 110]}, "centre's_charge_e": {"intrinsic": 1.71, "Bader": 2.72}, "dipole_moment_D": 0.53, "highest_filled_level_eV": -7.96, "orbital_gap_eV": 7.59, "zero_point_energy_kJ_per_mol": 561.7, "entropy_at_298_K_J_per_mol_K": 548, "strongest_harmonic_infrared_bands_[cm⁻¹,km/mol]": [[581, 309], [932, 170], [1106, 171], [1149, 1065], [3027, 214]], "atoms_Å": "Nb 0.000 0.000 0.000; O -1.345 -0.627 -0.836; C 0.559 1.054 -3.410; C 1.630 0.323 -2.634; O 1.378 0.336 -1.250; H -0.414 0.585 -3.256; H 0.499 2.097 -3.092; H 0.785 1.035 -4.479; H 1.703 -0.716 -2.973; H 2.608 0.789 -2.795; C 0.184 -3.554 0.658; C 0.333 -2.547 1.775; O 0.586 -1.252 1.288; H -0.009 -4.548 1.066; H 1.097 -3.601 0.060; H -0.647 -3.282 0.004; H 1.167 -2.820 2.430; H -0.572 -2.525 2.391; C -1.907 3.059 -0.494; C -1.597 2.511 0.880; O -0.520 1.607 0.850; H -1.036 3.569 -0.909; H -2.196 2.252 -1.171; H -2.732 3.772 -0.442; H -1.328 3.322 1.564; H -2.477 2.009 1.296"}}, {"species": "NbO(OEt)2", "name": "diethoxooxoniobium", "formula": "C4H10NbO3", "spin": "doublet", "⟨S²⟩_in_ωB97M-V": 0.753, "starts_relaxed": {"by the learned potential": 32, "by DFT, until clearly higher": 3}, "in_PBE0-D3(BJ)": {"bonds_to_the_centre": [{"ligand": "O", "count": 1, "distances_Å": {"Nb–O": 1.701}, "bond_order": 1.98, "relaxed_force_constant_N_per_m": 777, "ligand's_intrinsic_charge_e": -0.62}, {"ligand": "OEt", "count": 2, "distances_Å": {"Nb–O": 1.887}, "bond_order": 0.96, "relaxed_force_constant_N_per_m": 375, "ligand's_intrinsic_charge_e": -0.36}], "angles_degrees": {"O–Nb–O": [116, 122]}, "centre's_charge_e": {"intrinsic": 1.34, "Bader": 2.18}, "centre's_intrinsic_spin_population": 1.04, "dipole_moment_D": 2.14, "highest_filled_level_eV": -5.52, "orbital_gap_eV": 3.64, "zero_point_energy_kJ_per_mol": 375.5, "entropy_at_298_K_J_per_mol_K": 456, "strongest_harmonic_infrared_bands_[cm⁻¹,km/mol]": [[572, 121], [994, 181], [1164, 788], [3029, 128], [3131, 97]], "atoms_Å": "Nb 0.000 0.000 0.000; O -0.067 -0.742 -1.529; C -1.439 -3.245 0.898; C -1.386 -2.129 1.914; O -0.686 -1.009 1.439; H -1.924 -2.911 -0.021; H -2.000 -4.094 1.297; H -0.434 -3.587 0.645; H -0.892 -2.465 2.832; H -2.397 -1.809 2.189; C 0.012 2.941 -2.176; C -0.148 3.102 -0.683; O -0.003 1.887 0.004; H -0.119 3.902 -2.677; H -0.725 2.240 -2.572; H 1.006 2.559 -2.419; H 0.598 3.799 -0.287; H -1.134 3.514 -0.443"}}, {"species": "OEt", "name": "ethoxyl radical", "formula": "C2H5O", "smiles": "CC[O]", "spin": "doublet", "⟨S²⟩_in_ωB97M-V": 0.754}], "run_times": ["search over shapes, conformers and spins, with the learned potential OrbMol-v2, 3 runs (8 to 26 atoms): 22 to 343 s each on 4 vCPUs (AMD EPYC).", "PBE0-D3(BJ) relaxations and vibrations, in the DFT code (26 atoms): 382 s on 16 vCPUs (AMD EPYC).", "single points in four functionals, with PBE0's charges and bond orders, in the DFT code (26 atoms): 148 s on 16 vCPUs (AMD EPYC).", "PBE0-D3(BJ) relaxations and vibrations, in the DFT code (18 atoms): 786 s on 8 vCPUs (AMD EPYC).", "single points in four functionals, with PBE0's charges and bond orders, in the DFT code (18 atoms): 303 s on 8 vCPUs (AMD EPYC).", "PBE0-D3(BJ) relaxations and vibrations, in the DFT code (8 atoms): 45 s on 4 vCPUs (AMD EPYC).", "single points in four functionals, with PBE0's charges and bond orders, in the DFT code (8 atoms): 31 s on 4 vCPUs (AMD EPYC).", "PBE0 single points without and with spin–orbit coupling, in the DFT code, 2 runs (18 to 26 atoms): 31 to 126 s each on 8 vCPUs (AMD EPYC).", "CCSD(T) in a triple-zeta basis, and MP2 in a quadruple-zeta one, in the DFT code, 2 runs (18 to 26 atoms): 53 to 54 s each on one H200.", "PBE0 single points without and with spin–orbit coupling, in the DFT code (8 atoms): 19 s on 4 vCPUs (AMD EPYC).", "CCSD(T) in a triple-zeta basis, and MP2 in a quadruple-zeta one, in the DFT code (8 atoms): 27 s on 8 vCPUs (AMD EPYC).", "PBE0-D3(BJ) single points of the two unrelaxed fragments, in the DFT code (18 atoms): 18 s on 8 vCPUs (Intel Xeon)."]}